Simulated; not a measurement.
{"formula": "NaIn(TeO3)2", "space_group": "Pbca", "property": "the gap and the moments in HISS, a hybrid with two range separations", "method": {"name": "a middle-range hybrid, starting from the crystal as relaxed in r²SCAN", "program": "dft", "run_in": "HISS", "in_general": "HISS has exact exchange only at middle range (Lucero et al., 2012). Spin–orbit coupling and zero-point motion are left out. Allowing for those, in our tests it usually beat HSE06 in main-group semiconductors above 1.5 eV (tetrahedral ones mostly within 0.3), copper and silver halides, and wide-gap ionic crystals, though there it stays too narrow. Narrower gaps were too wide, and transition-metal oxides' by up to 3 eV. The DFT code gives the levels and the moments, and our own scripts find the band edges among them.", "caveats": ["The authors of HISS fitted its three parameters partly to the band gaps of a small set of solids, and this crystal may have been among them."]}, "notes": ["The DFT code calculated the crystal as relaxed in r²SCAN, with no atom moved, in HISS, which has exact exchange only at middle range, on PBE: at most 36%, where two electrons are 0.8 Å apart, and none where they meet or are far apart."], "structure": {"cell": {"a": 8.314, "b": 13.644, "c": 10.667}, "sites": [["Na", "8c", 0.1072, 0.1423, 0.2675], ["In", "8c", 0.2055, 0.0136, 0.0031], ["Te", "8c", 0.0305, 0.0813, 0.7183], ["Te", "8c", 0.1529, 0.745, 0.0176], ["O", "8c", 0.001, 0.5134, 0.6269], ["O", "8c", 0.0989, 0.7329, 0.6837], ["O", "8c", 0.1047, 0.5325, 0.1338], ["O", "8c", 0.1594, 0.1683, 0.0463], ["O", "8c", 0.1839, 0.5555, 0.8304], ["O", "8c", 0.236, 0.1385, 0.4757]], "relaxed_in": "r²SCAN", "starting_structure": "a measured one from the Crystallography Open Database"}, "values": {"band_gap_by_HISS_in_eV": 4.96, "excess_of_the_least_direct_gap_over_the_band_gap_by_HISS_in_eV": 0}, "notes_on_the_results": {"notes": ["Band gap (HISS): 4.96 eV, direct, at Γ. r²SCAN's own gap is 3.55 eV, and direct."]}, "run_times": {"this_calculation": ["HISS single point with band energies (80 atoms, 4 k-points, bands at 6 k-points): 9.6 min on 32 vCPUs (AMD EPYC)."]}}